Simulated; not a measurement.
{"formula": "SrNiIrSn2", "space_group": "I-4m2", "property": "Mössbauer parameters", "of": {"nucleus": "119Sn"}, "method": {"name": "r²SCAN", "program": "dft", "known_error": "In our tests its isomer shifts missed 27 measured ones by 0.12 mm/s on average, and its splittings were typically a quarter off, and too large for tin(II)."}, "notes": ["The parameters are for atoms at rest. Velocities are for the γ ray of 23.87 keV. The splitting has the sign of eQVzz, for the excited level's tabulated quadrupole moment Q of −132 mb (Stone, IAEA, INDC(NDS)-0833, 2021).", "The hyperfine field rests on the calculated magnetic order, leaves out its orbital and dipolar parts, and isn't given as a value. At Sb in Pd₂MnSb it was 15% too large (Phys. Rev. C 13, OSTI 7362589).", "The isomer shift is against CaSnO₃ or SnO₂, from the density at the nucleus by a straight line that is fitted to the measured shifts of 27 sites. How well it ranks similar crystals hasn't been tested.", "Spin–orbit coupling is left out, which can move the gradients at and beside Ir and Sn. In our tests it moved some heavy elements' by next to nothing, and Bi's in Bi₂Se₃ by over half.", "The gradients are those of the magnetic state, whose order, uneven filling of the orbitals or slight distortion can give a site a gradient or an asymmetry that the structure's symmetry forbids.", "Where the asymmetry is near 1, the signs and Vzz's axis say little."], "caution": "The crystal's structure or ground state is in some doubt; see the notes after the results.", "values": {"sites": {"Sn": {"isomer_shift_mm_per_s": 1.73, "quadrupole_splitting_mm_per_s": 0.98, "Vzz_1e21_V_per_m2": -10.7, "asymmetry": 0.81, "Vzz_axis": "at right angles to c", "contact_hyperfine_field_T": null}}}, "structure": {"cell": {"a": 4.421, "c": 11.382}, "sites": [["Sr", "2a", 0, 0, 0], ["Ni", "2c", 0, 0.5, 0.25], ["Ir", "2d", 0, 0.5, 0.75], ["Sn", "4e", 0, 0, 0.3676]], "relaxed_in": "r²SCAN", "starting_structure": "a calculated one from the Alexandria database"}, "ground_state": {"method": "r²SCAN", "program": "dft", "energy_above_hull_meV_per_atom": 92, "magnetic_order": "antiferromagnetic", "kind_of_order_is_decided_in_this_method": false}, "notes_on_the_results": {"notes": ["At Sn the calculation gives a contact hyperfine field of size 3.7 T.", "By Löwdin's projections, Sn's valence shell holds 1.36 s and 2.93 p electrons, of which the p orbital along the axis of Vzz holds 1.01 electrons, and the two across it 0.96 each on average. These counts move charge from anions to cations, so they compare only between sites with like neighbours, and to about 0.03 electron. In our tests an imbalance of under 0.2 electron followed the gradient poorly. In a few test crystals an s electron was worth about +3.6 mm/s of shift, and a p electron −0.4.", "The remaining notes are on the crystal's structure and ground state.", "The magnetic order is undecided, since the lowest states are too close to rank with confidence. Only some starts reach its moments, and DFT often gives such a metal moments that the real one lacks, so this one's may not be real."]}, "run_times": {"this_property": ["r²SCAN single point with electric field gradients, 2 runs (10 atoms, spin-polarised): 44 s (800 k-points) and 1.8 min (1,690 k-points) on 16 vCPUs (Intel Xeon).", "r²SCAN single point (10 atoms, 432 k-points, spin-polarised): 34 s on 16 vCPUs (Intel Xeon).", "Together these used 50 vCPU-minutes."]}}